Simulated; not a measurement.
{"formula": "Hf4NiZn3", "space_group": "P4/mmm", "property": "magnetic moments under pressure", "method": {"name": "r²SCAN, from cells of slightly less and more volume with the shape and atoms relaxed, at 0 K", "program": "dft", "known_error": "In our tests of r²SCAN on three strongly magnetic metals, the net moment's fall with pressure was within 12% of the measured one in two of them, but three times too small in YFe₂, and in 29 crystals whose d ln m/d ln V was 1 or more, another meta-GGA found no magnetic order in half, and typically differed by a factor of two in the rest."}, "notes": ["The values leave out spin–orbit coupling.", "The remaining notes are on the crystal's structure and ground state.", "r²SCAN can give a metal moments that are too large, or that the real one lacks, and can choose the wrong order."], "caution": "The crystal's structure or ground state is in some doubt; see the notes after the results.", "structure": {"cell": {"a": 3.245, "c": 13.074}, "sites": [["Hf", "2g", 0, 0, 0.1173], ["Hf", "2g", 0, 0, 0.3724], ["Ni", "1c", 0.5, 0.5, 0], ["Zn", "1d", 0.5, 0.5, 0.5], ["Zn", "2h", 0.5, 0.5, 0.2455]], "relaxed_in": "r²SCAN", "starting_structure": "a calculated one from the Alexandria database"}, "values": {"log_moment_slope_with_log_volume": 2.67, "hydrostatic_bulk_modulus_GPa": 130}, "ground_state": {"method": "r²SCAN", "program": "dft", "energy_above_hull_meV_per_atom": 55, "magnetic_order": "antiferromagnetic", "kind_of_order_is_decided_in_this_method": false}, "notes_on_the_results": {"notes": ["With 2% less and more volume (steps of 0.02 in ln V), and the shape and atoms relaxed, in the same magnetic order, the pressure changes by +2.71 and −2.49 GPa, which is a bulk modulus of 130 GPa. Each 1% of volume changes a by 0.33% and c by 0.35%.", "The integral of the spin density's size, which is 0.17 μB per atom, changes by −5.54% when squeezed and by +5.13% when stretched, so d ln m/d ln V is 2.67.", "The remaining notes are on the crystal's structure and ground state.", "The magnetic order is undecided, since the lowest states are too close to rank with confidence."]}, "run_times": {"this_property": ["r²SCAN relaxation in a fixed cell, 5 runs (16 atoms, 324 k-points, spin-polarised): from 21 s (1 step) to 44 s (2 steps) on 16 vCPUs, summing to 2.6 min."]}}